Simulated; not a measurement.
{"formula": "LaRhN", "space_group": "P4_2/mmc", "property": "orbital make-up of the electronic states", "method": {"name": "r²SCAN, with Löwdin's projections of the states", "program": "our DFT code", "known_error": "In our tests on 61 crystals, our DFT code and VASP agreed within 0.05 eV on a centre and 1 point on a share nine times in ten, but another choice of orbitals often changes a share by 10 to 60% of itself, and typically moves a centre by 0.1 eV, or by 0.3 for an early metal's d and 0.7 for a metal's p."}, "notes": ["Our DFT code projects the states on free atoms' orbitals, made orthogonal by Löwdin's method, and our own script averages over energy, so counts and shares are approximate.", "A shell's centre is the mean energy of the middle 80% of its filled states, over all its element's atoms, and its marks are the means around their 10% and 90% points. Its count includes its share of the bonds, so a formally empty shell has one too.", "What a shell has below the lowest energy that is counted, as in the 2s bands of N, O and F, is left out, so its count can be short.", "Energies are from the Fermi level, and states are counted down to −12 eV. A shell may have gaps between its marks, so its centre is a mean and needn't be a level. Weight in a distant band can pull a mark far out, and the centre too.", "Densities of states are of both spins, and are converged to about 5%, except beside narrow peaks and in dips. Those at the Fermi level are averaged over about 0.1 eV, so beside a steep edge they take in its tail.", "The rest of the states lies in shells that aren't named, such as most elements' outer s, or in no orbital, as between the atoms. Most metals' empty p shells aren't projected on, so their neighbours' counts and shares take in part of that weight.", "The d shell of La is wide enough to take in part of the neighbours' states, so its weight in the filled states and at the Fermi level can be too high.", "The f shell of La is empty in the free atom, so its count is mixed in from other states, and its weight in the filled states and at the Fermi level depends much on the projection."], "structure": {"cell": {"a": 3.831, "c": 7.356}, "sites": [["La", "2e", 0, 0, 0.25], ["Rh", "2b", 0.5, 0.5, 0], ["N", "2c", 0, 0.5, 0]], "relaxed_in": "r²SCAN", "starting_structure": "a calculated one from the Alexandria database"}, "values": {"filled_shells": {"La 5d": {"electrons_per_atom": 1.7, "centre_eV": -2.93, "lower_mark_eV": -5.4, "upper_mark_eV": -0.7}, "La 4f": {"electrons_per_atom": 0.2, "centre_eV": -2.26, "lower_mark_eV": -5.2, "upper_mark_eV": -0.5}, "Rh 4d": {"electrons_per_atom": 7.9, "centre_eV": -2.71, "lower_mark_eV": -5.5, "upper_mark_eV": -1.0}, "N 2p": {"electrons_per_atom": 3.9, "centre_eV": -4.67, "lower_mark_eV": -6.7, "upper_mark_eV": -1.8}}, "states_at_the_fermi_level_per_eV_per_atom": 0.31, "mean_states_per_eV_per_atom_in_ranges_from_the_fermi_level": {"−1.5 to 0 eV": 0.52, "−0.3 to 0 eV": 0.34, "0 to 0.3 eV": 0.42, "0 to 1.5 eV": 0.61}, "shares_at_the_fermi_level_percent": {"Rh 4d": 48, "N 2p": 22, "La 5d": 20, "La 4f": 5, "the rest": 6}, "states_at_the_fermi_level_per_eV_per_atom_of_its_element": {"La 5d": 0.19, "La 4f": 0.047, "Rh 4d": 0.45, "N 2p": 0.2}}, "ground_state": {"method": "r²SCAN", "program": "our DFT code", "energy_above_hull_meV_per_atom": 9, "magnetic_order": "none"}, "notes_on_the_results": {"notes": ["Within 1.5 eV of the Fermi level the density of states, per eV and atom and averaged over about 0.1 eV, is highest (0.78) at +1.20 eV. Within 1.5 eV of the Fermi level it is lowest (0.31) at −0.05 eV."]}, "run_times": {"this_property": ["Our DFT code, r²SCAN single point with density of states (6 atoms, 405 k-points, 2,601-point k-mesh for the density of states): 25 s on 4 vCPUs (AMD EPYC)."]}}